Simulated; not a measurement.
{"formula": "InGaBr4", "space_group": "P2/c", "property": "electronic permittivity and Born charges", "method": {"name": "HSE06 perturbation theory, with the ions held, on the structure from r²SCAN+rVV10", "program": "dft", "known_error": "In our tests of HSE06 on 19 crystals without moments, the electronic permittivity was typically 2% from the measured one, and at worst 35% too low."}, "notes": ["Those differ slightly, which adds to the error of any difference between the runs, and can by itself fail a check.", "The indices and the reflectance, at normal incidence, hold well below the gap and above the vibrations, and the polarisability is by Clausius and Mossotti's relation. A single permittivity is a mean over directions, and the single index and the reflectance follow from the mean electronic permittivity. The principal indices are listed lowest first, and the birefringence is their spread.", "Tensors have x along a and y in the plane of a and b, and a Born tensor is that of the atom at its site's listed position, with a row for each direction of the field. An element's sites are numbered in the structure's order.", "The structure's stability wasn't tested in HSE06.", "The remaining notes are on the crystal's structure and ground state.", "The gap of a halide in r²SCAN+rVV10 is typically 25 to 35% too narrow, by our tests."], "caution": "Some of these results are doubtful; see the notes after them.", "values": {"electronic_permittivity": 3.68, "refractive_index": 1.92, "principal_refractive_indices": [1.906, 1.92, 1.93], "birefringence": 0.024, "reflectance_below_the_gap": 0.099, "electronic_polarisability_Å3_per_formula_unit": 22.4, "electronic_permittivity_tensor": [[3.7, 0, -0.04], [0, 3.69, 0], [-0.04, 0, 3.65]], "born_charges_e": [{"site": "In1", "mean": 1.97, "tensor": [[2.11, 0, -0.44], [0, 2.05, 0], [-0.25, 0, 1.74]]}, {"site": "In2", "mean": 1.99, "tensor": [[2.19, 0, 0.12], [0, 2.13, 0], [-0.04, 0, 1.64]]}, {"site": "Ga", "mean": 2.54, "tensor": [[2.32, 0.21, -0.03], [0.2, 2.39, 0.15], [-0.08, -0.03, 2.91]]}, {"site": "Br1", "mean": -1.15, "tensor": [[-1.22, -0.14, 0.19], [-0.08, -1.31, -0.28], [0.25, -0.32, -0.9]]}, {"site": "Br2", "mean": -1.22, "tensor": [[-0.88, -0.36, 0], [-0.36, -0.86, -0.06], [0.01, -0.08, -1.93]]}, {"site": "Br3", "mean": -1.12, "tensor": [[-0.97, 0.12, 0.28], [0.11, -1.46, -0.3], [0.25, -0.29, -0.94]]}, {"site": "Br4", "mean": -1.03, "tensor": [[-1.41, 0.04, -0.28], [0.06, -0.85, 0.31], [-0.28, 0.32, -0.83]]}]}, "structure": {"cell": {"a": 8.679, "b": 7.332, "c": 13.027, "beta": 106.3}, "sites": [["In", "2e", 0, 0.0888, 0.25], ["In", "2f", 0.5, 0.6211, 0.25], ["Ga", "4g", 0.2843, 0.2127, 0.047], ["Br", "4g", 0.1531, 0.4267, 0.1264], ["Br", "4g", 0.1993, 0.2622, 0.8612], ["Br", "4g", 0.21, 0.0798, 0.5858], ["Br", "4g", 0.4394, 0.2598, 0.3921]], "relaxed_in": "r²SCAN+rVV10", "starting_structure": "a calculated one from the Materials Project"}, "ground_state": {"method": "r²SCAN+rVV10", "program": "dft", "energy_above_hull_meV_per_atom": 0, "magnetic_order": "none"}, "notes_on_the_results": {"notes": ["The field's k-mesh was a little too coarse. So HSE06's response is corrected by two thirds of the change that r²SCAN shows from that mesh to a converged one, since HSE06's electronic permittivity changed by about that share in our tests. Uncorrected, the mean electronic permittivity is 3.62."]}, "run_times": {"this_property": ["HSE06 single point (24 atoms, 4 k-points): 19 s on 16 vCPUs (AMD EPYC).", "HSE06 DFPT permittivity and Born charges with their ground state (24 atoms, 4 k-points): 17 min on 32 vCPUs (AMD EPYC).", "r²SCAN DFPT permittivity and Born charges with their ground state (24 atoms, 4 k-points): 88 s on 16 vCPUs (AMD EPYC).", "r²SCAN DFPT permittivity and Born charges with their ground state (24 atoms, 12 k-points, further k-points of its own for the field's response): 4 s on one H100 GPU.", "Together these used 9.7 vCPU-hours and 4 s of an H100."]}}